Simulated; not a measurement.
{"formula": "Cu3AsS4", "space_group": "I-42m", "property": "Seebeck coefficient against doping and temperature", "of": {"carriers": "holes"}, "method": {"name": "Boltzmann equation at a constant relaxation time, on HSE06's bands with spin–orbit coupling, as our own script fitted them to its levels and r²SCAN's", "program": "The DFT code and BoltzTraP2 26.3.1", "known_error": "In our tests on five undoped semimetals at 300 K, it had the wrong sign in two, and missed the measured coefficients by 8 to 79 μV/K, while it gave another, Fe₂VAl, a false gap of about 1 eV. In later tests with the DFT code on ScAs and WSi₂, whose bands overlap by over 1 eV, it had the right signs, and missed their small coefficients by up to 7 μV/K. In our tests on 16 doped crystals with gaps under 1 eV in r²SCAN, it missed 66 measured coefficients by 20 μV/K in the median, and nine in ten by under 70."}, "notes": ["BoltzTraP2 interpolated the bands from 261 k-points that symmetry leaves distinct, and misses further points near the edges by about 2 meV.", "Each mass is that of one parabolic band with as many holes and the same conductivity or Seebeck coefficient. Those are of the holes alone, and count the undoped crystal's own among them.", "The values without an axis are for grains of all orientations side by side.", "While one sign of carrier conducts, the coefficient depends on how the relaxation time changes with energy, and not on its length. The second set of values has scattering in proportion to the density of states, which in doped crystals missed measurements by more, nearly always falling short, and sometimes had the wrong sign.", "Doping only moves the Fermi level in the static crystal's bands, which is crude at 10²¹ per cm³. Phonon drag and polarons are left out, and whether the crystal can be so doped or so heated isn't calculated.", "The remaining notes are on the crystal's structure and ground state.", "r²SCAN puts Cu's and Ag's filled d levels too high, so such a compound's gap is typically 0.6 to 1.1 eV too narrow, and can close."], "caution": "Some of these results are doubtful; see the notes after them.", "values": {"net_doping_per_cm3": [1e+18, 1e+19, 1e+20, 1e+21], "seebeck_coefficient_microvolt_per_K": {"300 K": [578, 381, 196, 62], "600 K": [661, 477, 282, 111], "900 K": [185, 489, 333, 151]}, "seebeck_coefficient_with_scattering_by_density_of_states_microvolt_per_K": {"300 K": [480, 290, 137, 41], "600 K": [564, 410, 224, 72], "900 K": [-157, 354, 273, 98]}, "seebeck_coefficient_by_axis_microvolt_per_K": {"a": {"300 K": [576, 380, 195, 63], "600 K": [659, 477, 283, 113], "900 K": [114, 481, 335, 153]}, "c": {"300 K": [581, 384, 198, 60], "600 K": [666, 476, 281, 108], "900 K": [354, 504, 330, 146]}}, "conductivity_over_relaxation_time_1e18_per_ohm_m_s": {"300 K": [0.043, 0.43, 4.3, 42], "600 K": [0.043, 0.42, 4.2, 41], "900 K": [0.15, 0.43, 4.0, 38]}, "conductivity_over_relaxation_time_by_axis_1e18_per_ohm_m_s": {"a": {"300 K": [0.042, 0.42, 4.2, 41], "600 K": [0.041, 0.41, 4.1, 40], "900 K": [0.16, 0.42, 3.9, 37]}, "c": {"300 K": [0.046, 0.46, 4.7, 45], "600 K": [0.046, 0.46, 4.5, 43], "900 K": [0.13, 0.45, 4.3, 40]}}, "undoped_seebeck_coefficient_microvolt_per_K": {"600 K": -13, "900 K": 40}, "undoped_seebeck_coefficient_with_scattering_by_density_of_states_microvolt_per_K": {"600 K": -416, "900 K": -251}, "undoped_seebeck_coefficient_by_axis_microvolt_per_K": {"a": {"600 K": -96, "900 K": -34}, "c": {"600 K": 197, "900 K": 239}}, "undoped_conductivity_over_relaxation_time_1e18_per_ohm_m_s": {"600 K": 0.0076, "900 K": 0.15}, "undoped_conductivity_over_relaxation_time_by_axis_1e18_per_ohm_m_s": {"a": {"600 K": 0.0082, "900 K": 0.16}, "c": {"600 K": 0.0065, "900 K": 0.12}}, "undoped_carriers_of_each_sign_per_cm3": {"600 K": 8.1e+16, "900 K": 1.8e+18}, "fermi_level_below_the_valence_band_top_eV": {"300 K": [-0.09, -0.03, 0.04, 0.19], "600 K": [-0.26, -0.14, -0.01, 0.18], "900 K": [-0.38, -0.26, -0.08, 0.15]}, "conductivity_mass_in_electron_masses": {"300 K": [0.66, 0.66, 0.65, 0.67], "600 K": [0.66, 0.67, 0.67, 0.69], "900 K": [0.7, 0.7, 0.7, 0.74]}, "seebeck_mass_in_electron_masses": {"300 K": [1.9, 1.9, 2.0, 2.1], "600 K": [2.0, 2.0, 2.1, 2.0], "900 K": [2.1, 2.1, 2.1, 2.0]}, "highest_power_factor_over_relaxation_time_1e10_W_per_m_K2_s": {"300 K": 19, "600 K": 52, "900 K": 87}, "doping_at_that_power_factor_per_cm3": {"300 K": 3e+20, "600 K": 6e+20, "900 K": 1e+21}, "seebeck_coefficient_at_that_power_factor_microvolt_per_K": {"300 K": 117, "600 K": 142, "900 K": 151}, "gap_of_these_bands_eV": 0.72}, "structure": {"cell": {"a": 5.258, "c": 10.481}, "sites": [["Cu", "2a", 0, 0, 0], ["Cu", "4d", 0, 0.5, 0.25], ["As", "2b", 0, 0, 0.5], ["S", "8i", 0.2531, 0.2531, 0.1258]], "relaxed_in": "r²SCAN", "starting_structure": "a calculated one from the Materials Cloud three-dimensional crystals database, as copied in the data set Massive Atomic Diversity"}, "ground_state": {"method": "r²SCAN", "program": "dft", "energy_above_hull_meV_per_atom": 22, "magnetic_order": "none"}, "notes_on_the_results": {"notes": ["The bands are r²SCAN's, corrected by a fit to HSE06's own levels at 41 k-points. Near the edges the fit misses a point that is left out of it by about 7 meV, on average.", "The bands have a gap of 0.72 eV, against an overlap of 0.02 eV in r²SCAN with spin–orbit coupling.", "Within 0.3 eV of their top, the valence bands have maxima at Γ (one valley), at Γ (one valley, 0.02 eV lower) and at Γ (one valley, 0.04 eV lower).", "If the real crystal has a gap, even HSE06 may leave it too narrow or closed, since the structure was relaxed without one, which can move the bonds that set it.", "The undoped crystal's own electrons and holes change the coefficient by 10 μV/K or more up to 10¹⁸ per cm³ at 600 K and up to 10¹⁹ at 900 K, and the second set's often at heavier doping and lower temperature too. Those values hang on the gap, and on giving electrons and holes the same relaxation time.", "The undoped values hang on the gap, and the coefficient above all on the assumption that electrons and holes have the same relaxation time. At 900 K the two sets disagree even in its sign, so the bands alone don't settle it. At 600 K they hold only for a perfect crystal, since a real one's defects can outnumber so few carriers. At 300 K the gap is too wide for the sums to give them.", "The highest power factor is sought among the dopings of 10¹⁷ to 10²¹ per cm³ that give the coefficient the carriers' own sign, and leave the Fermi level within 0.5 eV of the gap. At 900 K it is still rising at one of those limits."]}, "run_times": {"this_property": ["r²SCAN+SOC single point with band energies, 7 runs (8 atoms, 400 k-points): from 26 s (bands at 3 k-points) to 69 s (bands at 155 k-points) on 16 vCPUs (AMD EPYC), summing to 4.6 min.", "Gaussian-process model of a hybrid's correction to the bands, 3 runs: 2 s each on 4 vCPUs (Intel Xeon), summing to 6 s.", "HSE06+SOC single point with band energies, 2 runs (8 atoms, 32 k-points, light settings): 5.6 min (bands at 15 k-points) and 5.9 min (bands at 18 k-points) on 16 vCPUs (AMD EPYC).", "BoltzTraP2, band interpolation and Boltzmann transport (8 atoms, 10 bands, 261 irreducible k-points): 11 s on 4 vCPUs (Intel Xeon).", "BoltzTraP2, band interpolation and search for valleys (8 atoms, 10 bands, 261 irreducible k-points): 13 s on 4 vCPUs (Intel Xeon).", "Together these used 4.3 vCPU-hours."]}}